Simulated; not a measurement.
{"material": "amorphous Ti₀.₈Hf₀.₂O₂ on monolayer MoS₂", "family": "amorphous insulators on monolayer channels", "design": {"channel": "MoS2", "host": "Ti", "guest": "Hf", "share": 0.2, "nitrogen": 0}, "what": "one periodic stack of amorphous Ti₀.₈Hf₀.₂O₂ and monolayer MoS₂, with two interfaces", "formula": "Hf8Mo12Ti32H8O84S24", "method": "A stack is periodic, with one perfect trigonal prismatic sheet of 12 formula units between the two faces of a film of the insulator. The film was melted and quenched alone by the learned potential PET-MAD, with every mass set to 25 u, and four hydrogens on each face, which extra anions balance (two H₂O in an oxide). Restraints kept it within 21 Å, the anions apart, and each hydrogen on an anion near its face. That potential, with D3's dispersion, laid the sheet on the film and set the stack's height. Then r²SCAN+rVV10 relaxed its atoms for up to about eight steps at Γ, and r²SCAN at one other k-point lined up the sheet and the film's middle by the potentials at their atoms. The insulator's edges are medians over 6 cells of the glass alone, which PET-MAD quenched and r²SCAN relaxed. They are from PBE0 with 1/ε∞ of exact exchange, in one snapshot of PET-MAD's zero-point and 300 K vibrations. The sheet is cut from the 2H crystal, as r²SCAN+rVV10 relaxes that. Its edges are the free sheet's in HSE06, each moved as spin–orbit coupling moves r²SCAN's. The code is our DFT code, but for the crystal, the spin–orbit shifts and the glass's ε∞, which are VASP's.", "check_against_measurements": {"summary": "This method failed its check, against 20 barriers for holes by photoemission on MoS₂ and WS₂ of one or more layers. A change of insulator was 1.31 eV off (root mean square), where 0.5 was allowed and predicting no change gives 1.28. The values were 1.0 eV off, and the worst, one each of TiO₂ and ZnO, 2.5 eV. Three changes of channel on silica were 0.95 eV off, against 0.57. Six conduction edges by internal photoemission were from 0.4 eV too low to 1.4 eV too high. These figures are from before hydrogen was tethered to the anions in the melt. The channel's gap, which the barrier for electrons subtracts, is unchecked, as are the density, the permittivity and the bonds.", "properties": {}}, "caveats": ["The barriers rest on the dipoles of the film's faces, which the potential and the assumed amount of hydrogen set, and the standard errors leave that out. The potential feels no long-range field, and nothing keeps a film unpolarised. So a stack's barriers are for the film's middle, between faces whose own can differ by 2 eV. An insulator that is grown on a sheet may meet it quite differently, and its screening of the sheet's gap isn't included.", "A stack has a gap if r²SCAN gives it over 0.3 eV at its one k-point. The others are averaged in, and the mean is unsound if they are the majority.", "By our own rule, a cell is partly crystallised if its cations' strongest Bragg peak is over half a perfect crystal's. Glassy ones have 0.15 to 0.4 of it, and some lie between.", "The hybrid's gaps of these glasses can miss those of real films by about 2 eV either way. Silica's is 9.9 eV against a measured 8.9 (Afanas'ev and Stesmans, 2000).", "The quick quench leaves defects in some films, such as molecules of water, or silicon with under four anions."], "against_photoemission": "This very pair wasn't compared. In the check's TiO₂ on monolayer MoS₂, the barrier for holes is within 0.1 eV of one group's measured value. In the check's TiO₂ on multilayer MoS₂, the barrier for holes is 2.49 eV above one group's measured value. Those two groups' measurements conflict by about 2.5 eV, once the calculated change with thickness is allowed for. This design may miss by another amount.", "this_stack": {"electron_barrier_ev": 0.328, "hole_barrier_ev": 2.391, "r2scan_gap_at_one_k_point_ev": 1.477}, "mean_of_all_stacks": {"electron_barrier_ev": 0.654, "hole_barrier_ev": 2.063, "percent_with_a_gap": 100.0}, "partly_crystallised": false, "strongest_bragg_peak_of_the_cations": 0.261, "closest_pair_across_without_hydrogen": {"atoms": "S–O", "angstrom": 3.02}, "hydrogens_on_no_anion": 0, "oxygens_with_two_or_more_hydrogens": 0, "quench_ps": 14.7, "structure_from_learned_potential": {"lattice_angstrom": [[11.0, 0.0, 0.0], [-5.5, 9.526, 0.0], [0.0, 0.0, 23.985]], "sites_fractional": [["Mo", 0.1765, 0.6673, 0.0573], ["S", 0.8435, 0.3347, 0.9922], ["S", 0.8437, 0.3346, 0.1218], ["Mo", 0.3421, 0.9996, 0.0579], ["S", 0.01, 0.6679, 0.9925], ["S", 0.01, 0.6676, 0.1225], ["Mo", 0.177, 0.1666, 0.0571], ["S", 0.8433, 0.8335, 0.9929], ["S", 0.8435, 0.8347, 0.1225], ["Mo", 0.3435, 0.5004, 0.0574], ["S", 0.0101, 0.1674, 0.9923], ["S", 0.0102, 0.1678, 0.1217], ["Mo", 0.5102, 0.8342, 0.0573], ["S", 0.1775, 0.5012, 0.9925], ["S", 0.1765, 0.5012, 0.1219], ["Mo", 0.5108, 0.3337, 0.057], ["S", 0.1761, 0.9994, 0.9928], ["S", 0.1763, 0.0008, 0.1224], ["Mo", 0.6768, 0.6679, 0.0579], ["S", 0.3435, 0.3338, 0.9922], ["S", 0.3452, 0.3335, 0.1213], ["Mo", 0.843, 0.0004, 0.0573], ["S", 0.5104, 0.6674, 0.9928], ["S", 0.5092, 0.6672, 0.1223], ["Mo", 0.6768, 0.1673, 0.0572], ["S", 0.3432, 0.8341, 0.9926], ["S", 0.3438, 0.8343, 0.1219], ["Mo", 0.8436, 0.5014, 0.0573], ["S", 0.5081, 0.1639, 0.9936], ["S", 0.51, 0.1674, 0.1222], ["Mo", 0.0099, 0.8338, 0.0577], ["S", 0.6776, 0.503, 0.993], ["S", 0.6767, 0.5008, 0.1222], ["Mo", 0.0104, 0.3346, 0.0569], ["S", 0.6768, 0.0007, 0.9923], ["S", 0.6768, 0.0018, 0.122], ["Ti", 0.8891, 0.4754, 0.3523], ["O", 0.7896, 0.2021, 0.8387], ["O", 0.5908, 0.8078, 0.5489], ["O", 0.4146, 0.1064, 0.2996], ["O", 0.7824, 0.8078, 0.4906], ["O", 0.8874, 0.5529, 0.7197], ["O", 0.7258, 0.4732, 0.3393], ["O", 0.0627, 0.9875, 0.6789], ["O", 0.5395, 0.9983, 0.6673], ["O", 0.802, 0.4278, 0.5756], ["O", 0.2469, 0.8602, 0.6948], ["O", 0.9374, 0.9126, 0.406], ["O", 0.2525, 0.4762, 0.5745], ["O", 0.1749, 0.1776, 0.4633], ["O", 0.1448, 0.4602, 0.3118], ["Ti", 0.4788, 0.3689, 0.7061], ["O", 0.1884, 0.2801, 0.3539], ["O", 0.8654, 0.6142, 0.5044], ["Hf", 0.7823, 0.6081, 0.7795], ["O", 0.9806, 0.3461, 0.5467], ["Ti", 0.2526, 0.0193, 0.6971], ["O", 0.3717, 0.8859, 0.4437], ["Ti", 0.7419, 0.8137, 0.4076], ["O", 0.3298, 0.6877, 0.5012], ["Hf", 0.385, 0.9888, 0.3636], ["Ti", 0.0859, 0.0635, 0.6007], ["Ti", 0.2113, 0.6167, 0.5758], ["O", 0.5363, 0.1833, 0.595], ["O", 0.2121, 0.2298, 0.5687], ["Ti", 0.0944, 0.9726, 0.4468], ["Ti", 0.8876, 0.4468, 0.5096], ["Ti", 0.5951, 0.37, 0.5884], ["O", 0.0757, 0.451, 0.8714], ["O", 0.6426, 0.8712, 0.2437], ["O", 0.4842, 0.551, 0.5155], ["Ti", 0.5822, 0.4986, 0.3571], ["O", 0.9852, 0.3366, 0.7553], ["O", 0.8693, 0.2936, 0.3545], ["Hf", 0.4659, 0.5729, 0.6062], ["Hf", 0.6049, 0.7517, 0.7383], ["O", 0.6856, 0.6087, 0.4251], ["Ti", 0.2232, 0.6664, 0.3128], ["O", 0.2395, 0.7389, 0.244], ["O", 0.4356, 0.7627, 0.7459], ["O", 0.1417, 0.637, 0.7806], ["O", 0.3731, 0.7101, 0.6237], ["Ti", 0.5028, 0.8695, 0.4854], ["O", 0.6691, 0.6008, 0.5866], ["O", 0.4036, 0.1193, 0.4958], ["Hf", 0.9612, 0.9414, 0.7554], ["O", 0.7399, 0.0483, 0.5958], ["O", 0.0897, 0.5721, 0.6388], ["O", 0.2876, 0.2738, 0.7199], ["O", 0.4438, 0.3764, 0.6178], ["O", 0.833, 0.2975, 0.6531], ["O", 0.5789, 0.1112, 0.4047], ["Ti", 0.6893, 0.6008, 0.4996], ["O", 0.4945, 0.3003, 0.4018], ["Ti", 0.6153, 0.1872, 0.676], ["O", 0.0151, 0.5872, 0.3062], ["Ti", 0.1243, 0.2878, 0.5223], ["Ti", 0.8419, 0.155, 0.7769], ["Ti", 0.7792, 0.9476, 0.5336], ["O", 0.5414, 0.7549, 0.4348], ["Ti", 0.8995, 0.2171, 0.6059], ["O", 0.4457, 0.866, 0.3244], ["O", 0.9468, 0.2032, 0.435], ["O", 0.4472, 0.1658, 0.7031], ["O", 0.5101, 0.5486, 0.6939], ["O", 0.8371, 0.4835, 0.8324], ["Ti", 0.2949, 0.2506, 0.4046], ["O", 0.9364, 0.6924, 0.6132], ["O", 0.4121, 0.4635, 0.4034], ["Hf", 0.081, 0.3808, 0.3915], ["O", 0.397, 0.6279, 0.2919], ["O", 0.2271, 0.3474, 0.227], ["O", 0.0801, 0.6035, 0.5178], ["Ti", 0.0449, 0.7657, 0.5397], ["Ti", 0.1981, 0.7049, 0.4402], ["O", 0.5952, 0.389, 0.7685], ["Ti", 0.8035, 0.7423, 0.6334], ["O", 0.2028, 0.7872, 0.3655], ["O", 0.2614, 0.6056, 0.3968], ["Hf", 0.6291, 0.2472, 0.8166], ["O", 0.6308, 0.6473, 0.7979], ["O", 0.0016, 0.5182, 0.4187], ["O", 0.6626, 0.3937, 0.6629], ["O", 0.7617, 0.3013, 0.4642], ["O", 0.7682, 0.9529, 0.7584], ["Ti", 0.5611, 0.7982, 0.3095], ["O", 0.2276, 0.4798, 0.705], ["O", 0.9652, 0.1137, 0.5447], ["Ti", 0.5655, 0.2418, 0.4566], ["Ti", 0.1309, 0.2981, 0.7174], ["O", 0.6534, 0.7027, 0.3403], ["O", 0.9255, 0.7909, 0.8091], ["O", 0.6109, 0.3266, 0.8881], ["Hf", 0.2484, 0.6761, 0.7128], ["O", 0.0993, 0.8088, 0.4597], ["O", 0.2198, 0.8233, 0.5679], ["O", 0.8767, 0.9032, 0.5978], ["O", 0.7232, 0.9597, 0.3694], ["O", 0.0319, 0.2047, 0.6501], ["O", 0.7033, 0.0105, 0.4778], ["O", 0.4571, 0.4146, 0.3008], ["O", 0.2595, 0.0572, 0.6168], ["O", 0.4789, 0.949, 0.5535], ["O", 0.461, 0.0646, 0.824], ["O", 0.6036, 0.3964, 0.5078], ["O", 0.6264, 0.7793, 0.6492], ["Ti", 0.897, 0.5044, 0.6514], ["O", 0.6964, 0.1835, 0.743], ["Ti", 0.3652, 0.0284, 0.5619], ["O", 0.8073, 0.7497, 0.7112], ["Ti", 0.5544, 0.8895, 0.6161], ["O", 0.0826, 0.9524, 0.5325], ["Ti", 0.2951, 0.4274, 0.2933], ["Ti", 0.3919, 0.5741, 0.456], ["O", 0.1754, 0.0009, 0.7723], ["O", 0.197, 0.4179, 0.4648], ["O", 0.2419, 0.056, 0.3939], ["O", 0.0194, 0.1428, 0.7727], ["Ti", 0.0118, 0.4719, 0.8131], ["Ti", 0.7722, 0.1337, 0.4066], ["H", 0.3298, 0.806, 0.2291], ["H", 0.1386, 0.3382, 0.2159], ["H", 0.4373, 0.1963, 0.2848], ["H", 0.7003, 0.8429, 0.2237], ["H", 0.1919, 0.9457, 0.7992], ["H", 0.5276, 0.2894, 0.9103], ["H", 0.8154, 0.4778, 0.8719], ["H", 0.4445, 0.9787, 0.8068]]}, "structure_after_r2scan": {"lattice_angstrom": [[11.0, 0.0, 0.0], [-5.5, 9.526, 0.0], [0.0, 0.0, 23.985]], "sites_fractional": [["Mo", 0.2353, 0.666, 0.0518], ["S", 0.9016, 0.3325, 0.9868], ["S", 0.9028, 0.3333, 0.1172], ["Mo", 0.402, 0.9996, 0.0526], ["S", 0.069, 0.6663, 0.9866], ["S", 0.0688, 0.6663, 0.117], ["Mo", 0.2351, 0.1657, 0.0524], ["S", 0.902, 0.8321, 0.9864], ["S", 0.9019, 0.8331, 0.1169], ["Mo", 0.4017, 0.5, 0.0526], ["S", 0.0693, 0.1665, 0.9866], ["S", 0.0666, 0.165, 0.1162], ["Mo", 0.5691, 0.8331, 0.0519], ["S", 0.2361, 0.5, 0.9867], ["S", 0.2348, 0.5002, 0.1173], ["Mo", 0.5693, 0.3327, 0.0523], ["S", 0.236, 0.9998, 0.987], ["S", 0.2348, 0.9991, 0.1175], ["Mo", 0.7358, 0.6663, 0.0519], ["S", 0.4013, 0.3332, 0.9881], ["S", 0.4025, 0.3327, 0.1175], ["Mo", 0.9015, 0.999, 0.0512], ["S", 0.5684, 0.6658, 0.987], ["S", 0.5695, 0.6667, 0.1171], ["Mo", 0.7357, 0.1662, 0.0522], ["S", 0.4022, 0.8335, 0.987], ["S", 0.4023, 0.8326, 0.1171], ["Mo", 0.9028, 0.4998, 0.052], ["S", 0.5687, 0.165, 0.9877], ["S", 0.5693, 0.1664, 0.1177], ["Mo", 0.0688, 0.8328, 0.0519], ["S", 0.7365, 0.4999, 0.9871], ["S", 0.7361, 0.4998, 0.1172], ["Mo", 0.069, 0.3336, 0.0516], ["S", 0.7349, 0.9997, 0.9864], ["S", 0.7364, 0.9999, 0.1166], ["Ti", 0.8695, 0.4712, 0.3582], ["O", 0.7598, 0.1953, 0.8417], ["O", 0.567, 0.8009, 0.5541], ["O", 0.4091, 0.1074, 0.3011], ["O", 0.7606, 0.809, 0.4913], ["O", 0.8702, 0.5546, 0.7227], ["O", 0.71, 0.4746, 0.3409], ["O", 0.0452, 0.9908, 0.6806], ["O", 0.522, 0.0057, 0.6701], ["O", 0.7889, 0.4317, 0.5779], ["O", 0.2318, 0.8662, 0.6953], ["O", 0.9252, 0.898, 0.4077], ["O", 0.2488, 0.4934, 0.58], ["O", 0.1612, 0.1744, 0.4598], ["O", 0.1186, 0.4421, 0.3097], ["Ti", 0.4625, 0.3741, 0.7079], ["O", 0.17, 0.2735, 0.3542], ["O", 0.8525, 0.6198, 0.5053], ["Hf", 0.7674, 0.6126, 0.7838], ["O", 0.9639, 0.3432, 0.5482], ["Ti", 0.2357, 0.0247, 0.6977], ["O", 0.3613, 0.8867, 0.4427], ["Ti", 0.7278, 0.8168, 0.4085], ["O", 0.3116, 0.688, 0.5004], ["Hf", 0.3823, 0.9838, 0.3619], ["Ti", 0.0677, 0.068, 0.6013], ["Ti", 0.1988, 0.6231, 0.5805], ["O", 0.522, 0.1884, 0.5966], ["O", 0.1843, 0.234, 0.565], ["Ti", 0.0845, 0.9682, 0.4468], ["Ti", 0.8742, 0.4523, 0.5127], ["Ti", 0.579, 0.3761, 0.5902], ["O", 0.0624, 0.4561, 0.8718], ["O", 0.6143, 0.8419, 0.2338], ["O", 0.4722, 0.5526, 0.5166], ["Ti", 0.5651, 0.497, 0.3597], ["O", 0.9624, 0.3385, 0.7589], ["O", 0.8586, 0.2941, 0.3614], ["Hf", 0.4551, 0.5843, 0.6081], ["Hf", 0.589, 0.7543, 0.7417], ["O", 0.6671, 0.6075, 0.4264], ["Ti", 0.1945, 0.6494, 0.3114], ["O", 0.2283, 0.7466, 0.2477], ["O", 0.4222, 0.7693, 0.7504], ["O", 0.1265, 0.6479, 0.783], ["O", 0.3587, 0.7198, 0.6305], ["Ti", 0.4852, 0.8688, 0.4882], ["O", 0.6568, 0.6052, 0.5886], ["O", 0.3886, 0.1183, 0.4976], ["Hf", 0.9474, 0.9463, 0.7582], ["O", 0.7239, 0.0465, 0.6005], ["O", 0.0745, 0.5743, 0.6427], ["O", 0.2705, 0.28, 0.7213], ["O", 0.4283, 0.3822, 0.6181], ["O", 0.8161, 0.2988, 0.6546], ["O", 0.569, 0.1143, 0.4074], ["Ti", 0.6746, 0.6037, 0.5011], ["O", 0.4859, 0.3043, 0.4037], ["Ti", 0.6011, 0.1951, 0.6781], ["O", 0.9948, 0.5764, 0.3104], ["Ti", 0.0886, 0.2737, 0.5142], ["Ti", 0.8216, 0.1567, 0.7802], ["Ti", 0.7576, 0.9427, 0.5385], ["O", 0.5274, 0.7579, 0.4378], ["Ti", 0.8846, 0.2182, 0.608], ["O", 0.4676, 0.8768, 0.3278], ["O", 0.9439, 0.2148, 0.4445], ["O", 0.429, 0.1724, 0.7025], ["O", 0.4938, 0.5546, 0.6953], ["O", 0.8186, 0.4841, 0.8358], ["Ti", 0.283, 0.2433, 0.402], ["O", 0.9222, 0.694, 0.6162], ["O", 0.3916, 0.4571, 0.4065], ["Hf", 0.0708, 0.3817, 0.3924], ["O", 0.3616, 0.6117, 0.2864], ["O", 0.2124, 0.3135, 0.2264], ["O", 0.0634, 0.6042, 0.5237], ["Ti", 0.0313, 0.7671, 0.5422], ["Ti", 0.187, 0.7048, 0.4391], ["O", 0.5763, 0.3904, 0.7692], ["Ti", 0.7898, 0.7434, 0.6372], ["O", 0.197, 0.785, 0.3633], ["O", 0.2449, 0.6004, 0.3931], ["Hf", 0.6046, 0.2447, 0.8188], ["O", 0.6142, 0.6489, 0.801], ["O", 0.9911, 0.5219, 0.4222], ["O", 0.6478, 0.3998, 0.6642], ["O", 0.7484, 0.3028, 0.4669], ["O", 0.7531, 0.9558, 0.7608], ["Ti", 0.5298, 0.77, 0.2992], ["O", 0.2059, 0.4839, 0.7108], ["O", 0.939, 0.1045, 0.5461], ["Ti", 0.5517, 0.242, 0.4591], ["Ti", 0.1133, 0.3013, 0.7208], ["O", 0.6305, 0.7041, 0.3412], ["O", 0.9096, 0.7961, 0.812], ["O", 0.5728, 0.3263, 0.8851], ["Hf", 0.236, 0.6841, 0.7163], ["O", 0.095, 0.8082, 0.4614], ["O", 0.2054, 0.828, 0.5715], ["O", 0.8629, 0.902, 0.6], ["O", 0.7373, 0.9802, 0.3822], ["O", 0.0169, 0.2067, 0.6518], ["O", 0.6843, 0.0157, 0.4859], ["O", 0.4352, 0.4118, 0.3049], ["O", 0.2412, 0.0652, 0.6166], ["O", 0.4628, 0.9495, 0.5568], ["O", 0.4341, 0.0615, 0.8203], ["O", 0.592, 0.3989, 0.5094], ["O", 0.615, 0.7865, 0.653], ["Ti", 0.8826, 0.5074, 0.6545], ["O", 0.6788, 0.19, 0.7452], ["Ti", 0.3522, 0.0326, 0.5647], ["O", 0.7928, 0.752, 0.7149], ["Ti", 0.538, 0.8943, 0.621], ["O", 0.0629, 0.9506, 0.5313], ["Ti", 0.2654, 0.4067, 0.2905], ["Ti", 0.3801, 0.574, 0.4577], ["O", 0.1629, 0.0121, 0.7731], ["O", 0.183, 0.4249, 0.4672], ["O", 0.236, 0.0515, 0.3944], ["O", 0.0018, 0.1474, 0.7754], ["Ti", 0.9973, 0.4811, 0.8147], ["Ti", 0.7617, 0.1406, 0.4161], ["H", 0.3078, 0.8013, 0.2237], ["H", 0.1216, 0.2683, 0.2083], ["H", 0.4299, 0.1892, 0.2798], ["H", 0.6444, 0.7995, 0.2056], ["H", 0.2032, 0.9849, 0.803], ["H", 0.4968, 0.3265, 0.9048], ["H", 0.7949, 0.4774, 0.8752], ["H", 0.4258, 0.9742, 0.8079]]}, "definitions": "The barrier for holes is the channel's valence edge less the insulator's, and that for electrons is the insulator's conduction edge less the channel's. By our own rule, the glass's valence edge passes over one filled level for every 20 anions, which in oxides usually puts it 0.2 to 0.7 eV under the highest, and with nitrogen can put it further. Its conduction edge passes over up to as many empty levels that are spread over fewer than ten atoms.", "run_times": ["r²SCAN and HSE06 on the channel in our DFT code, 2 runs (3 to 12 atoms): 8 to 30 s each on 16 vCPUs (AMD EPYC, Intel Xeon).", "melt, quench and vibrations of the glass with PET-MAD, 6 runs (105 atoms): 1,801 to 2,863 s each on 4 vCPUs (AMD EPYC).", "r²SCAN relaxation of the glass in our DFT code, 6 runs (105 atoms): 238 to 705 s each on 16 vCPUs (AMD EPYC, Intel Xeon).", "levels of the glass in our DFT code, once with HSE06 and twice with dielectric-dependent PBE0, 6 runs (105 atoms): 349 to 1,155 s each on 16 vCPUs (AMD EPYC, Intel Xeon).", "melt and quench of the film with PET-MAD, 16 runs (132 atoms): 1,575 to 3,360 s each on 4 vCPUs (AMD EPYC).", "relaxation of the sheet on the film with PET-MAD and D3, 16 runs (168 atoms): 433 to 799 s each on 4 vCPUs (AMD EPYC).", "r²SCAN+rVV10 relaxation of the stack in our DFT code, 16 runs (168 atoms): 80 to 182 s each on 16 vCPUs (AMD EPYC, Intel Xeon)."]}